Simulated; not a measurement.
{"formula": "ZnIn2Ga", "space_group": "R3m", "property": "optical response and colour of a metal", "method": {"name": "r²SCAN", "program": "dft", "known_error": "In our tests on 21 metals, its reflectance near 633 nm missed the measured one by 4 percentage points in the median, but by 19 to 28 in copper, TiN and AuAl₂, and in an earlier test by 38 in VN."}, "notes": ["The spectrum is that of independent particles, without local fields or spin–orbit coupling. The free electrons' damping isn't calculated, but taken as 0.1 eV. The transitions between bands are smeared by 0.1 eV, and their lifetimes, which would smooth peaks and dips, are left out.", "A reflectance is a flat surface's at normal incidence, and the colour is that of its mirror reflection in daylight. They and ε are means over polarisations. The film is free-standing and has that mean ε, and the sunlight is AM1.5G. The sphere is far smaller than the wavelength, and a value for a range is a mean over photon energy.", "The lowest plasmon is taken as the first energy at which ε₁ rises through zero with an ε₂ under 2, or under 5 if that zero is sharp. The strongest peak of energy loss can lie far higher. Over 8 eV ε₁ often grazes zero, so the plasmon can be many eV wide, and another zero could have counted. Its energy hasn't been tested against measurement."], "values": {"unscreened_plasma_energy_of_free_electrons_eV": 8.63, "least_unscreened_plasma_energy_over_polarisations_eV": 8.06, "polarisation_of_plasmon_and_onset": "along c", "lowest_plasmon_eV": 11.52, "interband_onset_eV": null, "reflectance_percent": {"450 nm": 85, "550 nm": 83, "633 nm": 80, "650 nm": 81}, "permittivity_at_633_nm": {"ε1": -31, "ε2": 29}, "interband_ε2": {"0.5 eV": 65, "0.75 eV": 41, "1 eV": 38, "1.25 eV": 51, "1.5 eV": 45, "2 eV": 27, "3 eV": 7.8, "5 eV": 1.7}, "plasmonic_quality_−ε1/ε2_at_633_nm": 1.1, "colour_CIELAB": {"L*": 93, "a*": -1, "b*": -2, "C*": 2}, "sunlight_absorbed_by_an_opaque_piece_percent": 17, "daylight_through_a_10_nm_film_percent": 11, "width_of_hyperbolic_range_eV": 0.0, "absorption_of_a_small_sphere_in_water_um2_per_um3": {"400 to 700 nm": 5.4, "700 to 1350 nm": 2.0}, "mean_interband_ε2_from_800_to_2500_nm": 46}, "structure": {"cell": {"a": 4.284, "c": 17.06}, "sites": [["Zn", "3a", 0, 0, 0], ["In", "3a", 0, 0, 0.2003], ["In", "3a", 0, 0, 0.4194], ["Ga", "3a", 0, 0, 0.627]], "relaxed_in": "r²SCAN", "starting_structure": "a calculated one from the Alexandria database"}, "ground_state": {"method": "r²SCAN", "program": "dft", "energy_above_hull_meV_per_atom": 77, "magnetic_order": "none"}, "notes_on_the_results": {"notes": ["The free electrons' plasma energy is 8.63 eV (8.1 across c and 9.7 along c). The plasmon is given for light polarised along c, where the crystal conducts best. With the transitions between bands, the lowest plasmon lies at 11.52 eV, where that polarisation's ε₁ rises through zero and ε₂, with the free electrons' part, is 0.26.", "Up to 8 eV, the mean ε₂ of the transitions between bands has a local peak of 54 at 1.3 eV. For light polarised along c, the ε₂ of the transitions between bands is already over 1 at 0.3 eV, the lowest energy that is looked at, so no onset is given. A clear window, in which it stays under 1 just above the plasmon, is looked for only where the plasmon lies under 5 eV.", "At 633 nm, depending on the polarisation, it reflects 78% across c and 85% along c, a contrast of 8 points by the unrounded values.", "The absorption of a small sphere of it in water has no strong, clear peak between 0.5 and 5 eV, but rises to 91 μm² per μm³ by 5 eV. The sphere's plasmon needs ε₁ near −3.5 and a small ε₂.", "The remaining notes are on the crystal's structure and ground state.", "The crystal's relaxation began in space group Cm with 4 atoms in the primitive cell, and ended within 0.03 Å of the higher symmetry of space group R3m."]}, "run_times": {"this_property": ["r²SCAN single point with independent-particle optics (4 atoms, 700 k-points, 175-point k-mesh for the optics, 54 bands, k·p interpolation between the k-points): 36 s on 4 vCPUs (AMD EPYC)."]}}